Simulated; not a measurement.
{"formula": "KTbMo2O8", "space_group": "Pbcn", "property": "orbital make-up of the electronic states", "method": {"name": "r²SCAN, with Löwdin's projections of the states", "program": "our DFT code", "known_error": "In our tests on 61 crystals, our DFT code and VASP agreed within 0.05 eV on a centre and 1 point on a share nine times in ten, but another choice of orbitals often changes a share by 10 to 60% of itself, and typically moves a centre by 0.1 eV, or by 0.3 for an early metal's d and 0.7 for a metal's p."}, "notes": ["Our DFT code projects the states on free atoms' orbitals, made orthogonal by Löwdin's method, and our own script averages over energy, so counts and shares are approximate.", "A shell's centre is the mean energy of the middle 80% of its filled states, over all its element's atoms, and its marks are the means around their 10% and 90% points. Its count includes its share of the bonds, so a formally empty shell has one too.", "What a shell has below the lowest energy that is counted, as in the 2s bands of N, O and F, is left out, so its count can be short.", "Energies are from the valence-band top, and states are counted down to −12 eV, or −17 for K 3p. A shell may have gaps between its marks, so its centre is a mean and needn't be a level. Weight in a distant band can pull a mark far out, and the centre too.", "The shares of the highest filled and the lowest empty state are means over any states that are degenerate with them. Those within 0.3 eV can differ, since a flatter band nearby can outweigh that state.", "The rest of the states lies in shells that aren't named, such as most elements' outer s, or in no orbital, as between the atoms. Most metals' empty p shells aren't projected on, so their neighbours' counts and shares take in part of that weight.", "The d shell of Tb is wide enough to take in part of the neighbours' states, so its weight in the filled states can be too high.", "The remaining notes are on the crystal's structure and ground state.", "Tb is calculated as trivalent, with its 4f electrons held in the core, so their moment and levels are left out. Its PAW file is pslibrary's, regenerated with an added f projector that was set by agreement with VASP.", "Tb's filled 4f level can really lie above the anions' bands, and narrow the gap greatly.", "The gap in r²SCAN is usually too narrow, unless a real 4f level lies inside it."], "structure": {"cell": {"a": 5.081, "b": 18.442, "c": 7.965}, "sites": [["K", "4c", 0, 0.227, 0.25], ["Tb", "4c", 0, 0.9953, 0.25], ["Mo", "8d", 0.02, 0.3986, 0.512], ["O", "8d", 0.1078, 0.3122, 0.9816], ["O", "8d", 0.2298, 0.4013, 0.3353], ["O", "8d", 0.24, 0.4065, 0.6862], ["O", "8d", 0.2497, 0.465, 0.0028]], "relaxed_in": "r²SCAN", "starting_structure": "a measured one from the Crystallography Open Database"}, "values": {"filled_shells": {"K 3p": {"electrons_per_atom": 6.0, "centre_eV": -10.79, "lower_mark_eV": -10.8, "upper_mark_eV": -10.7}, "Tb 5d": {"electrons_per_atom": 1.1, "centre_eV": -2.92, "lower_mark_eV": -4.5, "upper_mark_eV": -0.9}, "Mo 4d": {"electrons_per_atom": 3.4, "centre_eV": -3.74, "lower_mark_eV": -4.5, "upper_mark_eV": -2.7}, "O 2p": {"electrons_per_atom": 4.8, "centre_eV": -2.0, "lower_mark_eV": -4.2, "upper_mark_eV": -0.5}}, "shares_within_0.3_eV_of_the_valence_band_top_percent": {"O 2p": 97, "Tb 5d": 1, "Mo 4d": 1, "the rest": 2}, "shares_within_0.3_eV_of_the_conduction_band_bottom_percent": {"Mo 4d": 57, "O 2p": 31, "Tb 5d": 5, "the rest": 6}, "shares_of_the_highest_filled_state_percent": {"O 2p": 98, "the rest": 1}, "shares_of_the_lowest_empty_state_percent": {"Mo 4d": 57, "O 2p": 26, "Tb 5d": 13, "the rest": 5}}, "ground_state": {"method": "r²SCAN", "program": "our DFT code", "energy_above_hull_meV_per_atom": 0, "magnetic_order_without_4f_moments": "none"}, "notes_on_the_results": {"notes": ["The highest energy at which K 3p holds most of the states is −10.70 eV, and the next band begins 5.75 eV above that."]}, "run_times": {"this_property": ["Our DFT code, r²SCAN single point with density of states (48 atoms, 60 k-points, 231-point k-mesh for the density of states): 2.0 min on 16 vCPUs (AMD EPYC)."]}}